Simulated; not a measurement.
{"formula": "Ba4CaCu2O6(CO3)", "space_group": "Amm2", "property": "electronic permittivity and Born charges", "method": {"name": "HSE06 perturbation theory, with the ions held, on the structure from r²SCAN", "program": "dft", "known_error": "In our tests of HSE06 on 19 crystals without moments, the electronic permittivity was typically 2% from the measured one, and at worst 35% too low."}, "notes": ["The indices and the reflectance, at normal incidence, hold well below the gap and above the vibrations, and the polarisability is by Clausius and Mossotti's relation. A single permittivity is a mean over directions, and the single index and the reflectance follow from the mean electronic permittivity. The principal indices are listed lowest first, and the birefringence is their spread.", "Tensors have x along a and y in the plane of a and b, and a Born tensor is that of the atom at its site's listed position, with a row for each direction of the field. An element's sites are numbered in the structure's order.", "The structure's stability wasn't tested in HSE06."], "caution": "Some of these results are doubtful; see the notes after them.", "structure": {"cell": {"a": 8.188, "b": 8.032, "c": 8.271}, "sites": [["Ba", "8f", 0.2333, 0.2479, 0], ["Ca", "2a", 0, 0, 0.254], ["Cu", "2a", 0, 0, 0.7512], ["Cu", "2b", 0.5, 0, 0.2672], ["C", "2b", 0.5, 0, 0.7776], ["O", "2a", 0, 0, 0.5295], ["O", "2a", 0, 0, 0.9748], ["O", "2b", 0.5, 0, 0.9342], ["O", "4c", 0.2812, 0, 0.2641], ["O", "4c", 0.3624, 0, 0.702], ["O", "4d", 0, 0.2253, 0.7513]], "relaxed_in": "r²SCAN", "starting_structure": "a calculated one from the Materials Project"}, "values": {"electronic_permittivity": 3.72, "refractive_index": 1.93, "principal_refractive_indices": [1.861, 1.954, 1.971], "birefringence": 0.111, "reflectance_below_the_gap": 0.101, "electronic_polarisability_Å3_per_formula_unit": 30.9, "electronic_permittivity_tensor": [[3.46, 0, 0], [0, 3.82, 0], [0, 0, 3.89]], "born_charges_e": [{"site": "Ba", "mean": 2.68, "tensor": [[2.58, 0.03, 0.01], [-0.01, 2.81, 0.03], [-0.03, 0.14, 2.66]]}, {"site": "Ca", "mean": 2.88, "tensor": [[2.49, 0, 0], [0, 3.14, 0], [0, 0, 3.03]]}, {"site": "Cu1", "mean": 1.6, "tensor": [[0.54, 0, 0], [0, 2.15, 0], [0, 0, 2.12]]}, {"site": "Cu2", "mean": 0.26, "tensor": [[1.59, 0, 0], [0, -0.77, 0], [0, 0, -0.04]]}, {"site": "C", "mean": 2.43, "tensor": [[3.81, 0, 0], [0, 0.29, 0], [0, 0, 3.21]]}, {"site": "O1", "mean": -2.06, "tensor": [[-1.7, 0, 0], [0, -1.62, 0], [0, 0, -2.85]]}, {"site": "O2", "mean": -2.12, "tensor": [[-1.75, 0, 0], [0, -1.75, 0], [0, 0, -2.86]]}, {"site": "O3", "mean": -1.78, "tensor": [[-1.56, 0, 0], [0, -1.09, 0], [0, 0, -2.69]]}, {"site": "O4", "mean": -2.08, "tensor": [[-2.6, 0, -0.03], [0, -1.75, 0], [0, 0, -1.89]]}, {"site": "O5", "mean": -1.81, "tensor": [[-2.58, 0, -0.82], [0, -1.12, 0], [-0.68, 0, -1.73]]}, {"site": "O6", "mean": -2.08, "tensor": [[-1.67, 0, 0], [0, -2.92, -0.04], [0, -0.03, -1.65]]}]}, "ground_state": {"method": "r²SCAN", "program": "dft", "energy_above_hull_meV_per_atom": 0, "magnetic_order": "none"}, "notes_on_the_results": {"notes": ["Where the gap without exact exchange is narrow or closed, as it is here, HSE06's electronic permittivity can be far off.", "The remaining notes are on the crystal's structure and ground state.", "At its size, the gap in r²SCAN is typically 20 to 40% too narrow, by our tests, and can be under half the real one."]}, "run_times": {"this_property": ["HSE06 single point (17 atoms, 32 k-points): 32 s on 16 vCPUs (Intel Xeon).", "HSE06 DFPT permittivity and Born charges with their ground state (17 atoms, 32 k-points, further k-points of its own for the field's response): 2.3 min on 32 vCPUs (Intel Xeon).", "Together these used 82 vCPU-minutes."]}}